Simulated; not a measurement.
{"formula": "NbMn2", "space_group": "Cmcm", "property": "relaxed structure and ground state", "method": {"name": "HSEsol", "program": "dft", "in_general": "The crystal is relaxed with density functional theory in a plane-wave PAW code, using HSEsol, a hybrid of PBEsol with a quarter of exact exchange at short range, with spin. DFT starts from a learned potential's guess (PET-MAD or PET-OMat) where that lies near the starting structure, and from the starting structure too where the guess goes far. A few collinear magnetic orders are tried wherever a moment survives, and the relaxation keeps the starting symmetry unless such an order lowers it. All this is at 0 K, for perfectly ordered crystals, without zero-point energy, spin–orbit coupling, a Hubbard U or long-range dispersion forces. Here r²SCAN relaxes each crystal first and searches its magnetic orders. HSEsol then relaxes it again on a coarser k-mesh, and its energy is corrected to the usual mesh by the change that r²SCAN shows between the two. In HSE06, where we tested it, that leaves an error of about 2 meV per atom in an insulator, and up to 20 in a metal. Where both functionals give a crystal no moments and a gap of over 0.15 eV, and r²SCAN shows that the coarser mesh displaces its structure, that is corrected in the same way.", "caveats": ["In a magnetic alloy or element, HSEsol has several states of the d orbitals, and one of lower symmetry may lie below this one. In our tests in HSE06 one did in four of eight such metals, by 0.04 to 0.21 eV per atom.", "HSEsol keeps HSE06's screening length, which HSE06's authors chose partly by its agreement with 13 solids' measured band gaps."]}, "notes": ["In a magnetic alloy or element, HSEsol has several states of the d orbitals, and one of lower symmetry may lie below this one. In our tests in HSE06 one did in four of eight such metals, by 0.04 to 0.21 eV per atom.", "HSEsol began from r²SCAN's result, and ran on a coarser k-mesh. Its energy is corrected to the usual mesh by the change that r²SCAN shows between the two, which in a metal leaves it uncertain by 5 to 20 meV per atom."], "structure": {"cell": {"a": 5.256, "b": 8.771, "c": 8.161}, "sites": [["Nb", "8f", 0, 0.3491, 0.0732], ["Mn", "4a", 0, 0, 0], ["Mn", "4c", 0, 0.8294, 0.25], ["Mn", "8g", 0.2467, 0.5937, 0.25]], "relaxed_in": "HSEsol", "starting_structure": "a calculated one from the Materials Project", "before_relaxation": {"space_group": "P6_3/mmc", "cell": {"a": 5.088, "c": 7.937}, "sites": [["Nb", "4f", "1/3", "2/3", 0.0601], ["Mn", "2a", 0, 0, 0], ["Mn", "6h", 0.8302, 0.6604, 0.25]]}}, "values": {"volume_Å3_per_atom": 15.68, "density_g_per_cm3": 7.16, "formation_energy_eV_per_atom": 0.13, "band_gap_eV": 0.0, "magnetic_order": "antiferromagnetic", "net_spin_moment_μB_per_formula_unit": 0.0, "largest_atomic_spin_moment_μB": 3.82}, "notes_on_the_results": {"notes": ["Relaxed NbMn₂: space group Cmcm, 12 atoms in the primitive cell, 15.68 Å³ per atom, 7.16 g/cm³", "The crystal began in space group P6_3/mmc with 12 atoms in the primitive cell, and lost some of that symmetry.", "Neighbours: Nb has 4 Nb (1 at 2.89, 1 at 2.90 and 2 at 3.37 Å) and 12 Mn at 2.89 to 3.12 Å. Mn1 has 6 Mn (2 at 2.53 and 4 at 2.57 Å) and 6 Nb (4 at 3.00 and 2 at 3.12 Å) [icosahedron]. Mn2 has 6 Mn (2 at 2.44, 2 at 2.53 and 2 at 2.67 Å) and 6 Nb (4 at 3.00 and 2 at 3.07 Å) [icosahedron]. Mn3 has 6 Mn at 2.44 to 2.67 Å and 6 Nb (2 at 2.89 and 4 at 2.98 Å) [icosahedron].", "Formation energy: 0.130 eV per atom, from bcc Nb (space group Im-3m) and antiferromagnetic δ-Mn (space group Im-3m, not its usual form).", "Magnetism: antiferromagnetic, with no net moment. Spins are opposed in all of the Mn2–Mn3 pairs at 2.44 Å and in all of the Mn1–Mn2 pairs at 2.53 Å. The moments within atomic spheres, whose radii are about 0.4 of each atom's shortest bond and so grow with it, are Nb ±0.13, Mn1 ±3.82, Mn2 ±3.72, Mn3 ±3.73 μB. This order is the lowest that a search in r²SCAN found from 31 collinear starts.", "r²SCAN had relaxed the crystal to 14.68 Å³ per atom.", "Band gap (HSEsol): none, so it is a metal."]}, "run_times": {"this_calculation": ["r²SCAN single point, 4 runs (12 atoms, spin-polarised): from 16 s (75 k-points) to 1.7 min (240 k-points, light settings) on 4 vCPUs, summing to 3.8 min.", "r²SCAN single point (12 atoms, 245 k-points, spin-polarised, light settings): 62 s on 16 vCPUs (AMD EPYC).", "r²SCAN relaxation, with its SCF unconverged (12 atoms, 320 k-points, spin-polarised, 2 steps): 80 s on 16 vCPUs (AMD EPYC).", "r²SCAN relaxation (12 atoms, 320 k-points, spin-polarised, 12 steps): 9.3 min on 16 vCPUs (AMD EPYC).", "r²SCAN single point, 17 runs (12 atoms, light settings): from 17 s (240 k-points, spin-polarised) to 2.5 min (245 k-points, spin-polarised) on 4 vCPUs, summing to 16 min.", "r²SCAN single point, 17 runs (spin-polarised): from 9 s (24 atoms, 54 k-points) to 41 s (12 atoms, 245 k-points, light settings) on 16 vCPUs, summing to 6.3 min.", "r²SCAN relaxation, 4 runs (spin-polarised): from 31 s (12 atoms, 320 k-points, 7 steps) to 82 s (12 atoms, 320 k-points, 8 steps) on 16 vCPUs, summing to 3.2 min.", "HSEsol single point, 2 runs (24 atoms, 54 k-points, spin-polarised): 6.0 to 7.7 min each on 32 vCPUs (AMD EPYC).", "HSEsol relaxation (24 atoms, 54 k-points, spin-polarised, 6 steps): 24 min on 32 vCPUs (AMD EPYC).", "Together these used 27 vCPU-hours."]}}